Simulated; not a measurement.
{"material": "Re", "structure_type": "hcp", "space_group": "P6_3/mmc (194)", "method": "Plane-wave PAW DFT, on a perfect, fully ordered crystal. r²SCAN, PBEsol and RPBE each relaxed it at 0 K within its space group, and searched its primitive cell for a lower electronic or magnetic state. Each keeps its own lattice. The main method is r²SCAN, whose lattice and moments any further method takes, with no such search. Spin–orbit coupling is left out unless it's named. The linearised Boltzmann equation was solved with harmonic phonons and their couplings from density-functional perturbation theory. It leaves out thermal expansion, anharmonicity, defects, and scattering by other electrons or by spins. A mean resistivity is that of the mean conductivity. A mean free path is the Fermi surface's ρλ over the resistivity, unless it's weighted by the current.", "lab_check": "This method passed its lab check on elemental metals. At room temperature the main method differed from the measured phonon-limited resistivities of 7 nonmagnetic cubic metals by 8% on average (6 too low), and gave no value for one hexagonal one. In the one magnet, whose scattering by spins it leaves out, it was 55% too low. It differed from less certain values for Ru by 13% on average (all too low).", "conventional_cell_by_method": {"r²SCAN": {"a_A": 2.7583, "c_A": 4.462}, "PBEsol": {"a_A": 2.751, "c_A": 4.4421}, "RPBE": {"a_A": 2.7851, "c_A": 4.5003}}, "primitive_cell_in_r²SCAN": {"vectors_A": [[2.7583, 0.0, 0.0], [-1.3791, 2.3887, 0.0], [0.0, 0.0, 4.462]], "fractional_sites": [["Re", 0.3333, 0.6667, 0.75], ["Re", 0.6667, 0.3333, 0.25]]}, "doubts": ["Some of these results are doubtful; see the notes after them."], "by_method": {"PBEsol": {"resistivity_uohm_cm": {"295 K": {"along a": 13.9, "along c": 9.73, "mean": 12.2}, "373 K": {"along a": 18.0, "along c": 12.6, "mean": 15.8}, "673 K": {"along a": 33.9, "along c": 23.7, "mean": 29.6}}, "at_295_K": {"mean_free_path_nm": {"along a": 4.91, "along c": 4.59}, "current_weighted_mean_free_path_nm": {"along a": 5.59, "along c": 5.78}}, "on_the_0_K_Fermi_surface": {"electron_phonon_coupling": 0.667, "transport_coupling": {"along a": 0.611, "along c": 0.694}, "log_mean_phonon_meV": 15.5, "squared_plasma_energy_eV2": {"along a": 50.1, "along c": 78.4}}}, "RPBE": {"resistivity_uohm_cm": {"295 K": {"along a": 16.6, "along c": 11.6, "mean": 14.5}, "373 K": {"along a": 21.5, "along c": 15.0, "mean": 18.8}, "673 K": {"along a": 40.4, "along c": 28.1, "mean": 35.3}}, "at_295_K": {"mean_free_path_nm": {"along a": 4.36, "along c": 3.96}, "current_weighted_mean_free_path_nm": {"along a": 4.99, "along c": 5.07}}, "on_the_0_K_Fermi_surface": {"electron_phonon_coupling": 0.725, "transport_coupling": {"along a": 0.659, "along c": 0.767}, "log_mean_phonon_meV": 14.2, "squared_plasma_energy_eV2": {"along a": 45.2, "along c": 72.0}}}, "r²SCAN with spin–orbit coupling": {"resistivity_uohm_cm": {"295 K": {"along a": 16.9, "along c": 13.8, "mean": 15.7}, "373 K": {"along a": 21.9, "along c": 17.9, "mean": 20.4}, "673 K": {"along a": 42.1, "along c": 33.8, "mean": 38.9}}, "at_295_K": {"mean_free_path_nm": {"along a": 4.95, "along c": 5.15}, "current_weighted_mean_free_path_nm": {"along a": 5.58, "along c": 6.28}}, "on_the_0_K_Fermi_surface": {"electron_phonon_coupling": 0.565, "transport_coupling": {"along a": 0.541, "along c": 0.55}, "log_mean_phonon_meV": 16.1, "squared_plasma_energy_eV2": {"along a": 36.8, "along c": 45.1}}}, "r²SCAN": {"resistivity_uohm_cm": {"673 K": {"along a": 40.8, "along c": 29.0, "mean": 35.9}}}}, "no_result_at_295_K": {"r²SCAN": "Its harmonic phonons have imaginary modes, of up to 1.3i meV, beside which the resistivity has no converged value. With any such modes left out, the bulk's mean came to 15.1 µΩ cm at 295 K, which may be far off."}, "no_result_at_373_K": {"r²SCAN": "Its harmonic phonons have imaginary modes, of up to 1.3i meV, beside which the resistivity has no converged value. With any such modes left out, the bulk's mean came to 19.4 µΩ cm at 373 K, which may be far off."}, "mean_resistivity_at_295_K": {"range_across_methods_as_percent_of_their_mean": 25.0, "over_copper's_in_the_same_functional": {"PBEsol": 7.51, "RPBE": 7.8, "r²SCAN with spin–orbit coupling": 9.48}}, "notes_on_the_results": {"doubts": ["In r²SCAN, RPBE and r²SCAN with spin–orbit coupling the program warned that its phonons hadn't converged with their meshes.", "Its lattice has imaginary harmonic phonons at 295 K in r²SCAN, of up to 1.3i meV. Whether the real crystal keeps this structure wasn't calculated."]}, "run_times": ["r²SCAN relaxation of the crystal, with a search for lower electronic states, in the DFT code (2 atoms): 22 s on 16 vCPUs (AMD EPYC).", "PBEsol relaxation of the crystal, with a search for lower electronic states, in the DFT code (2 atoms): 23 s on 32 vCPUs (AMD EPYC).", "RPBE relaxation of the crystal, with a search for lower electronic states, in the DFT code (2 atoms): 24 s on 32 vCPUs (AMD EPYC).", "r²SCAN phonons and phonon-limited resistivity, in the DFT code, 3 runs (2 atoms): 250 to 1,882 s each on 32 vCPUs (AMD EPYC).", "PBEsol phonons and phonon-limited resistivity, in the DFT code, 2 runs (2 atoms): 180 to 216 s each on 32 vCPUs (AMD EPYC).", "RPBE phonons and phonon-limited resistivity, in the DFT code, 2 runs (2 atoms): 240 to 275 s each on 32 vCPUs (AMD EPYC).", "r²SCAN with spin–orbit coupling phonons and phonon-limited resistivity, in the DFT code, 2 runs (2 atoms): 715 to 858 s each on 32 vCPUs (AMD EPYC, Intel Xeon)."]}